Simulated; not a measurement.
{"formula": "AlAs", "space_group": "F-43m", "property": "a dopant's or impurity's charge states, levels and formation energy", "of": {"defect": "interstitial Co"}, "series": ["Guests between the atoms in AlAs (F-43m)", "Co between the atoms in different crystals"], "results": {"r²SCAN": {"method": {"name": "r²SCAN supercell at one k-point, searched from several starting structures in PBEsol, corrected for its size, and set against HSE06's band edges, with the energies of the states that are stable or nearly so from a larger supercell of 128 atoms", "program": "VASP 6.6.1 for the supercells and the alignment of the band edges, and our DFT code for the host's permittivities, gap in HSE06 and competing phases, with our own scripts for the search, the relaxations and the size correction", "known_error": "As it's run here, against 10 measured levels of interstitials (all in Si or Ge), this method was 0.08 eV off on average, or 7% of the gap (18% at worst), where guessing mid-gap is 27% off. Any that it didn't find in the gap (2) count as at its edge. That passed our mark. The tests of the method as it's run here weren't blind: the calculation, and our rules for which values count, were refined after results on those cases had been seen, though nothing was fitted to them. Formation energies were checked only for 8 interstitial 3d metals in Si, and were 0.43 eV (16%) from measured ones on average, and mostly too low.", "formation_energies": "They are VASP's, all lowered by 0.02 eV, which is our DFT code's difference from it on single points at a charge of +1, each with its own elements. That is because VASP's PAW files here are lighter."}, "values": {"host_band_gap_in_HSE06_eV": 2.09, "stable_charges": [1, 0, -1], "further_charges_may_be_stable": true, "transition_levels": [{"charges": "+1/0", "above_valence_band_eV": 1.83, "below_conduction_band_eV": 0.26}, {"charges": "0/-1", "above_valence_band_eV": 1.97, "below_conduction_band_eV": 0.12}], "formation_energy_with_fermi_level_at_valence_band_top_eV": {"+2": 1.0, "+1": 0.66, "0": 2.49, "-1": 4.46}, "formation_energy_with_fermi_level_in_mid_gap_eV": 1.7, "growth_for_these_energies": {"favours_the_defect": "most", "chemical_potentials_from_elements_at_0_K_eV": {"Co": -0.19}, "in_equilibrium_with": ["solid CoAs₂ from the Materials Project", "solid CoAl from the Materials Project"]}, "unpaired_electrons": {"+1": 2, "0": null, "-1": 0}, "capture_of_a_carrier": {"charge_before": 0, "captures": "hole", "zero_phonon_line_eV": 1.83, "relaxation_energy_eV": 0.62, "mean_phonon_energy_meV": null, "huang_rhys_factor": null, "classical_barrier_to_nonradiative_capture_eV": null, "emission_peak_if_radiative_eV": 1.21, "emission_width_at_300_K_eV": null}}, "bader_charges": {"method": "Bader's partition of r²SCAN's density in our DFT code, on VASP's structures and spins, in units of e. They are usually much smaller than formal charges.", "by_the_cell's_charge": {"+1": {"guest": 0.12, "nearest_neighbours": [{"element": "Al", "count": 4, "mean_charge": 2.1, "in_the_perfect_crystal": 2.11}, {"element": "As", "count": 6, "mean_charge": -2.02, "in_the_perfect_crystal": -2.11}]}, "0": {"guest": -0.26, "nearest_neighbours": [{"element": "Al", "count": 3, "mean_charge": 2.1, "in_the_perfect_crystal": 2.11}, {"element": "As", "count": 3, "mean_charge": -2.02, "in_the_perfect_crystal": -2.11}]}, "−1": {"guest": -0.54, "nearest_neighbours": [{"element": "Al", "count": 3, "mean_charge": 2.1, "in_the_perfect_crystal": 2.11}, {"element": "As", "count": 3, "mean_charge": -2.09, "in_the_perfect_crystal": -2.11}]}}}, "second_code": {"method": "Our DFT code repeated the stable states in r²SCAN as single points on VASP's structures and spins, with its own PAW files and its own energies of the elements. It then searched each for a lower electronic state, with the spin free and the atoms held. The structures, the band edges, any change in a larger supercell and any hydrogen-like estimate are taken from the first calculation, so those aren't checked.", "levels_above_valence_band": {"(+1/0)": {"VASP_eV": 1.83, "dft_eV": 1.86, "difference_as_percent_of_the_gap": 1.3}, "(0/−1)": {"VASP_eV": 1.97, "dft_eV": 2.01, "difference_as_percent_of_the_gap": 2.0}}, "formation_energy_from_the_elements_in_mid_gap": {"VASP_eV": 1.54, "dft_eV": 1.52, "difference_as_percent": -1.3}, "search_by_charge": {"+1": "It found no state more than 0.05 eV lower.", "0": "It found no state more than 0.05 eV lower.", "−1": "It found no state more than 0.05 eV lower."}}, "g0w0": {"method": "Our DFT code ran G₀W₀ from r²SCAN, without spin–orbit coupling, on the host's own cell, with a k-mesh of 4×4×4, and on the defect's closed shells, with the supercell's 54 sites and one k-point. A closed shell's quasiparticle gives the level with the atoms held, and our own code corrects that for the cell's size, taking its charge as a point. VASP's energy of the relaxation that follows is added where an electron leaves, and subtracted where one arrives. A level that takes several electrons at once is the mean of its steps. These levels weren't converged in the cell's size or checked against measurements, and a d or f level can depend strongly on the functional from which G₀W₀ starts.", "host's_gap_eV": 2.4, "levels": {"(0/−1)": {"r²SCAN's_level_as_percent_of_HSE06's_gap": 94, "G₀W₀'s_level_above_its_valence_band_eV": 2.2, "as_percent_of_its_gap": 92, "steps": [{"from_charge": -1, "to_charge": 0, "G₀W₀'s_level_with_the_atoms_held_eV": 2.04, "r²SCAN's_relaxation_energy_eV": 0.18, "change_in_a_larger_supercell_eV": -0.03}]}}}}, "HSE06": {"method": {"name": "HSE06 supercell at one k-point, with the atoms relaxed from where r²SCAN left them after a search in PBEsol, and corrected for its size, with r²SCAN's changes of energy in a larger supercell of 128 atoms", "program": "Our DFT code, after the semilocal runs in VASP 6.6.1, with our own scripts for the search, the relaxations and the size correction", "known_error": "As it's run here, against 9 measured levels of interstitials (all in Si or Ge), this method was 0.13 eV off on average, or 12% of the gap (28% at worst), where guessing mid-gap is 26% off. Any that it didn't find in the gap (2) count as at its edge. That missed our pass mark, since it lacked over a fifth of the levels. It gave no value for 1 more. The tests of the method as it's run here weren't blind: the calculation, and our rules for which values count, were refined after results on those cases had been seen, though nothing was fitted to them."}, "values": {"host_band_gap_eV": 2.09, "stable_charges": [1, 0], "transition_levels": [{"charges": "+1/0", "above_valence_band_eV": 2.05, "below_conduction_band_eV": 0.04}]}}, "DD-RSH-CAM": {"method": {"name": "DD-RSH-CAM supercell at one k-point, with the atoms relaxed from where r²SCAN left them after a search in PBEsol, and also from where the other hybrid did, and corrected for its size, with r²SCAN's changes of energy in a larger supercell of 128 atoms", "program": "Our DFT code, after the semilocal runs in VASP 6.6.1, with our own scripts for the search, the relaxations and the size correction", "known_error": "As it's run here, against 9 measured levels of interstitials (all in Si or Ge), this method was 0.23 eV off on average, or 20% of the gap (54% at worst), and mostly too high, where guessing mid-gap is 26% off. Any that it didn't find in the gap (2) count as at its edge. That missed our pass mark, since it lacked over a fifth of the levels. It gave no value for 1 more. The tests of the method as it's run here weren't blind: the calculation, and our rules for which values count, were refined after results on those cases had been seen, though nothing was fitted to them."}, "values": {"stable_charges": null, "transition_levels": null}}}, "agreement": "The functionals r²SCAN and HSE06 agree that this defect can turn positive (a donor level), but not on whether it can also turn negative (an acceptor level): in r²SCAN it is stable at a charge of +1, 0 and −1; in HSE06 at +1 and 0. A level counts here however deep it is, and needn't dope the crystal. Further charges may be stable in r²SCAN. The defect has no settled list of charges in DD-RSH-CAM. The one level that can be compared is (+1/0): r²SCAN and HSE06 put it 88% and 98% of the way up their gaps, and differ by 10% of the gap. Levels that aren't settled in DD-RSH-CAM are left out of this comparison, and may differ more. These results aren't independent: the hybrids start from r²SCAN's structures and spins, or from each other's, and try no other charge, and r²SCAN takes HSE06's band edges. At a charge of 0 their spins differ, with a net moment of 1 μB in r²SCAN, 3 μB in HSE06 and 3 μB in DD-RSH-CAM. At a charge of −1 their spins differ, with a net moment of 0 μB in r²SCAN, 0 μB in HSE06 and 2 μB in DD-RSH-CAM.", "formation_energy_from_the_elements_in_mid_gap": {"about": "The guest comes from its element at 0 K, and any atom that it replaces returns to its own, so no compound limits their chemical potentials. The Fermi level is in the middle of HSE06's gap, and each method has its own lowest charge there. The elements have r²SCAN's structures and magnetic orders in each method, but for weak moments and moves worth under 0.05 eV, and any change that r²SCAN found in a larger supercell is added in each. Unless it's noted otherwise, the r²SCAN and rev-vdW-DF2 values are VASP's, shifted by our DFT code's difference from it on single points in r²SCAN. The HSE06 value comes from the same code and supercells as its levels, with no dispersion forces. The rev-vdW-DF2 value comes from single points in VASP on r²SCAN's structures and spins, at each charge within 0.5 eV of the lowest in r²SCAN. HSE06's and rev-vdW-DF2's formation energies haven't been checked against measurements. HSE06's value rests on elemental Co, and a hybrid is poorly suited to a magnetic metal.", "r²SCAN": {"program": "VASP, shifted towards our DFT code", "charge": 1, "energy_eV": 1.52}, "HSE06": {"program": "our DFT code", "charge": 1, "energy_eV": 0.78, "by_charge_with_fermi_level_at_valence_band_top_eV": {"+1": -0.27, "0": 1.78}}, "rev-vdW-DF2": {"program": "VASP, shifted towards our DFT code", "charge": 1, "energy_eV": 1.92}, "agreement": {"on_the_sign": "they agree", "spread_eV": 1.14, "spread_as_percent_of_the_mean_size": 81}}, "explaining_quantities": {"about": "These are for the first supercell, and the charges that came out stable, except those whose energy is only an estimate. Each functional relaxes from the last one's structure, and stops once it's predicted to gain under 8 meV more (16 in r²SCAN, after its first step), so distances may be a few hundredths of an Å off its own minimum, or still the last one's. One k-point can split bonds that should be equal, by as much as 6% for a soft centre in a narrow gap, and so a splitting of that size doesn't show a real distortion. A guest's move off its site may be false too. Orbitals are Kohn–Sham ones at the supercell's one k-point, which misses the band edges, and count from that functional's own valence-band top with no correction for the cell's charge, so they aren't transition levels. The nearest atoms needn't all be bonded.", "host_band_edges_on_r²SCAN's_structure_with_the_mean_potentials_aligned": {"r²SCAN": {"valence_band_top_eV": 0.0, "conduction_band_bottom_eV": 1.81}, "HSE06": {"valence_band_top_eV": -0.24, "conduction_band_bottom_eV": 1.85}}, "host_static_permittivity_in_r²SCAN_principal_values": [10.2, 10.2, 10.2], "r²SCAN": {"moments_and_shares": "within VASP's atomic spheres", "by_charge": {"+1": {"nearest_atoms_Å": {"Al": [2.52, 2.55, 2.57, 2.57], "As": [2.78, 2.8, 2.81, 2.83, 2.84, 2.87]}, "largest_move_of_a_host_atom_Å": 0.1, "the_cell's_moment_μB": 2, "moment_on_the_guest_μB": 1.81, "highest_filled_orbital": {"eV": -0.11, "percent_on_the_guest": 4}, "lowest_empty_orbital": {"eV": 1.91, "percent_on_the_guest": 37}}, "0": {"is_settled": false, "nearest_atoms_Å": {"As": [2.37, 2.39, 2.46], "Al": [2.5, 2.5, 2.53]}, "largest_move_of_a_host_atom_Å": 0.12, "the_cell's_moment_μB": 1, "moment_on_the_guest_μB": 1.11, "highest_filled_orbital": {"eV": 1.11, "percent_on_the_guest": 88}, "lowest_empty_orbital": {"eV": 1.86, "percent_on_the_guest": 80}}, "-1": {"no_atom_moved_in_this_functional": true, "nearest_atoms_Å": {"As": [2.4, 2.41, 2.43], "Al": [2.45, 2.48, 2.5]}, "largest_move_of_a_host_atom_Å": 0.1, "the_cell's_moment_μB": 0, "highest_filled_orbital": {"eV": 1.26, "percent_on_the_guest": 82}, "lowest_empty_orbital": {"eV": 2.36, "percent_on_the_guest": 18}}}}, "HSE06": {"moments_and_shares": "Hirshfeld's and Voronoi's, in our DFT code", "by_charge": {"+1": {"nearest_atoms_Å": {"Al": [2.54, 2.56, 2.58, 2.58], "As": [2.78, 2.8, 2.81, 2.83, 2.83, 2.85]}, "largest_move_of_a_host_atom_Å": 0.11, "the_cell's_moment_μB": 2, "moment_on_the_guest_μB": 1.84, "highest_filled_orbital": {"eV": -0.18, "percent_on_the_guest": 1}, "lowest_empty_orbital": {"eV": 2.31, "percent_on_the_guest": 15}}, "0": {"nearest_atoms_Å": {"Al": [2.52, 2.52, 2.54, 2.54], "As": [2.83, 2.83, 2.84, 2.84, 2.84, 2.84]}, "largest_move_of_a_host_atom_Å": 0.08, "the_cell's_moment_μB": 3, "moment_on_the_guest_μB": 2.02, "highest_filled_orbital": {"eV": 1.98, "percent_on_the_guest": 16}, "lowest_empty_orbital": {"eV": 2.48, "percent_on_the_guest": 11}}}}, "DD-RSH-CAM": {"moments_and_shares": "Hirshfeld's and Voronoi's, in our DFT code", "by_charge": {"+2": {"is_settled": false, "nearest_atoms_Å": {"As": [2.49, 2.49, 2.51, 2.53], "Al": [2.93, 2.94, 2.94, 2.96, 2.97, 2.97]}, "largest_move_of_a_host_atom_Å": 0.12, "the_cell's_moment_μB": 3, "moment_on_the_guest_μB": 2.72, "highest_filled_orbital": {"eV": -0.22, "percent_on_the_guest": 0}, "lowest_empty_orbital": {"eV": 2.33, "percent_on_the_guest": 23}}, "+1": {"is_settled": false, "nearest_atoms_Å": {"Al": [2.55, 2.57, 2.59, 2.59], "As": [2.79, 2.81, 2.81, 2.83, 2.84, 2.86]}, "largest_move_of_a_host_atom_Å": 0.12, "the_cell's_moment_μB": 2, "moment_on_the_guest_μB": 1.95, "highest_filled_orbital": {"eV": -0.18, "percent_on_the_guest": 1}, "lowest_empty_orbital": {"eV": 2.5, "percent_on_the_guest": 13}}, "0": {"is_settled": false, "nearest_atoms_Å": {"Al": [2.53, 2.53, 2.56, 2.56], "As": [2.83, 2.83, 2.84, 2.84, 2.84, 2.84]}, "largest_move_of_a_host_atom_Å": 0.09, "the_cell's_moment_μB": 3, "moment_on_the_guest_μB": 2.1, "highest_filled_orbital": {"eV": 2.0, "percent_on_the_guest": 14}, "lowest_empty_orbital": {"eV": 2.64, "percent_on_the_guest": 10}}}}}, "structure": {"host": {"relaxed_in": "r²SCAN", "relaxed_by": "our DFT code", "cell": {"a": 5.679}, "sites": [["Al", "4a", 0, 0, 0], ["As", "4c", 0.25, 0.25, 0.25]], "starting_structure": "a measured one from the Crystallography Open Database"}, "defect_in_r²SCAN": {"supercell_vectors_Å": [[-8.518, 0.0, 8.518], [0.0, 8.518, 8.518], [-8.518, 8.518, 0.0]], "the_16_nearest_atoms_from_the_guest_by_charge_Å": {"+1": [["Al", -1.46, 1.44, -1.46], ["Al", 1.49, 1.43, 1.49], ["Al", 1.48, -1.51, -1.45], ["Al", -1.45, -1.51, 1.49], ["As", 0.01, 2.78, 0.02], ["As", -2.8, -0.04, 0.02], ["As", 0.01, -0.04, -2.81], ["As", 2.83, -0.04, 0.02], ["As", 0.02, -0.04, 2.84], ["As", 0.02, -2.87, 0.02], ["Al", 1.45, 4.22, -1.42], ["Al", -1.42, 4.22, 1.45], ["Al", -4.24, 1.39, 1.45], ["Al", 1.45, 1.39, -4.24], ["Al", -4.24, -1.48, -1.41], ["Al", 4.27, 1.39, -1.42]], "0, not settled": [["As", 1.05, -1.07, 1.84], ["As", -1.85, -1.07, -1.06], ["As", 1.1, 1.9, -1.11], ["Al", 2.46, 0.35, 0.29], ["Al", -0.31, 0.35, -2.46], ["Al", -0.3, -2.49, 0.29], ["As", -1.74, 1.77, 1.73], ["Al", -0.35, 0.37, 3.22], ["Al", -3.22, 0.37, 0.34], ["Al", -0.34, 3.24, 0.33], ["As", 1.08, -1.05, -3.91], ["As", 3.91, -1.05, -1.09], ["As", 1.1, -3.91, -1.1], ["Al", 2.51, -2.48, -2.52], ["As", -1.75, -3.9, 1.74], ["As", 3.9, 1.76, 1.73]], "-1": [["As", 1.13, -1.08, 1.82], ["As", -1.83, -1.07, -1.14], ["As", 1.1, 1.84, -1.13], ["Al", -0.29, -2.41, 0.28], ["Al", 2.45, 0.3, 0.27], ["Al", -0.28, 0.3, -2.46], ["As", -1.73, 1.76, 1.72], ["Al", -0.31, 0.34, 3.15], ["Al", -3.16, 0.34, 0.31], ["Al", -0.32, 3.18, 0.31], ["As", 1.1, -3.9, -1.11], ["As", 3.94, -1.07, -1.12], ["As", 1.11, -1.07, -3.95], ["Al", 2.53, -2.5, -2.54], ["As", -1.71, -3.88, 1.7], ["As", 3.91, 1.73, 1.7]]}}}, "notes": {"on all the methods": ["Charges from +3 to −1 were calculated, in a supercell of 54 atoms whose images lie 12.0 Å apart. There, at one mean-value k-point, away from Γ, VASP relaxed 91 defect structures with PBEsol, and then, with r²SCAN, the best at each charge that the defect held. A relaxation stops, often at its first step in the second functional, once it is predicted to gain under 4 meV more in the first or 8 meV in the second (16 after its first step), and that gain is counted. One that runs out of steps may have up to 50 meV left. The size correction (after Kumagai and Oba) uses a static permittivity of 10.3. Of the structures in PBEsol, 48 began from random places, at charges of +2, +1, 0 and −1, and one of these came to no usable end. Where PBEsol left other forms near the best there, the lowest few were relaxed in r²SCAN too. Last, ten in PBEsol began from the best structure of a nearby charge. That stage found no clearly lower state that is counted. Since the first supercell's size can decide between close structures, one more of them, at a charge of 0, was relaxed in r²SCAN in a larger one too. No clearly lower state came of that.", "Only its likeliest places and some random ones were calculated, so a lower one may have been missed.", "A guest that takes a host atom's site, and leaves that atom between the others, can count as this defect too, but the search often misses such forms. The values aren't compared with those of the two as separate defects, which may cost less.", "Every value leaves out spin–orbit coupling, which in r²SCAN narrows the host's gap by 0.09 eV (5%).", "The host was relaxed with its symmetry kept. On a coarser k-mesh that both codes took, VASP's gap with the supercell's PAW files differs from our DFT code's in HSE06 by +0.011 eV (+0.5%), and in DD-RSH-CAM by +0.055 eV (+2.5%). The conduction-band bottom is set by our DFT code's gap, so depths below it from VASP's cells would change by as much against VASP's own.", "DD-RSH-CAM's share of exact exchange comes from the electronic permittivity in r²SCAN, and wasn't made self-consistent. Fitted to the screening in the random-phase approximation on r²SCAN's bands, its inverse range is 1.19 Å⁻¹.", "The search can still miss a lower structure. In 91 settled defects of a random sample, twelve further random starting structures at each charge that they held lowered the least energy at some Fermi level by over 0.1 eV in 11, in r²SCAN's first supercell. The median of those falls was 0.4 eV (17% of the gap), and the largest 1.9 eV. Counting unstable charges too, 27 of 424 states fell by over 0.1 eV. This record's values include no such further random structures.", "To scale any error here, 0.1 eV is 4.8% of this crystal's gap in HSE06. The tests and other runs of ours that the methods' notes cite mostly used earlier builds of the programs."], "on r²SCAN": ["Aligned by the mean electrostatic potential, HSE06's valence-band top lies 0.24 eV below r²SCAN's, and its conduction-band bottom 0.05 eV above r²SCAN's, whose gap is 1.81 eV with the supercell's settings. Unless it is said below, a deep level stays put while those edges move, so its depth changes by that edge's shift.", "With r²SCAN, VASP also relaxed the states that are stable or nearly so in a larger supercell, of 128 atoms whose images lie 16.1 Å apart, and corrected them likewise. That changed their energies by −0.02 eV at +1, +0.03 eV at 0 and −0.01 eV at −1. The results include those changes, while the structures and the relaxation that follows a capture are the first cell's. Any other charge takes the change of the nearest one that was repeated. Counting from the valence-band top, the first cell alone gave (+1/0) at 1.79 eV; (0/−1) at 2.00 eV.", "At a charge of +1, with two unpaired electrons and 94% of the atoms' spin on one Co, it has 4 Al at 2.52 to 2.57 Å and 6 As at 2.78 to 2.87 Å. At a charge of 0, with one unpaired electron and 93% of the atoms' spin on one Co, it has 3 As at 2.37 to 2.46 Å and 3 Al at 2.50 to 2.53 Å. At a charge of −1, it has 3 As at 2.40 to 2.43 Å and 3 Al at 2.45 to 2.50 Å.", "From its element at 0 K, whatever else that would form, it costs 0.19 eV less.", "At a charge of 0 the defect can capture a hole from the valence-band top, which frees 1.83 eV. The atoms then rearrange, by 14.2 amu^½ Å in mass-weighted distance, and give 0.62 eV to phonons, so the emission peaks at 1.21 eV. Of that relaxation, 0.06 eV is the correction for the cell's size, mostly for the ions' polarisation beyond it. The motion and its forces are only those within the cell. An atom moves by 1.5 Å or more, even to the nearest copy of the final structure. Any error in HSE06's gap passes into these energies. So this capture's relaxation probably includes a step from one well to another, which one pair of parabolas doesn't describe, and no phonon energy, Huang–Rhys factor, barrier or width is given. This isn't the light of a transition within Co's own d or f shells, which wasn't calculated. In our tests of an earlier version of this method in GaN, emission peaks were 0.15 to 0.9 eV too low, or 4 to 26% of its gap.", "Where Co has a partly filled d or f shell, its levels are less sure, since r²SCAN misplaces such a shell. The spin isn't settled, since in the first supercell, with three unpaired electrons the charge of 0 lies only about 0.14 eV higher than with one. At a charge of +3 a state with two unpaired electrons lay lowest in PBEsol, but had some of its charge in a band. So the one that was kept, with four unpaired electrons, may be an excited state, and that charge more stable than it seems.", "No formation energy is given at a charge of +3, where the spin that lay lowest in PBEsol had some of its charge in a band, so that the one that was kept may be an excited state.", "The charge 0 is stable by only 0.07 eV, which is within this method's error, so it may not be stable at all.", "The chemical potentials rest on energies at 0 K in r²SCAN, by our DFT code, of the elements, the host and any competing phases, each relaxed within its symmetry and searched for lower magnetic states in small cells. Those phases were picked from lists of known and predicted crystals by earlier calculations and learned potentials' estimates, so one may have been missed. Unmeasured cells that seem to be only the host with a little of the guest weren't counted.", "Only the nearest neighbours are listed, so longer bonds may be left out."], "on HSE06": ["Our DFT code then relaxed the perfect cell and eight of the defect's structures in HSE06, on the same lattice. The perfect cell's atoms hardly moved. The valence-band top is the perfect cell's highest level, moved by HSE06's step from its k-point to the true top, and the gap of 2.1 eV is HSE06's by our DFT code.", "At each structure's end our DFT code searched for a lower electronic state, with the net spin free. The atoms were held in that search, so it can miss a state that is lower only once they have moved. At a charge of −1 the state that counts is that search's, with opposed moments and no net spin, and lies 0.10 eV below the state with no net spin from which the search began, which is part of its gain on relaxing.", "With r²SCAN, VASP also relaxed the states that are stable or nearly so in a larger supercell, of 128 atoms whose images lie 16.1 Å apart, and corrected them likewise. That changed their energies by −0.02 eV at +1, +0.03 eV at 0 and −0.01 eV at −1. HSE06 wasn't run in that cell, and its energies at those charges are given the same changes. Any other charge takes the change of the nearest one that was repeated.", "As the Fermi level rises through the gap, the defect's charge goes from +1 to 0. (+1/0) lies 2.05 eV above the valence-band top and 0.04 eV below the conduction-band bottom. No negative state was found to be stable in the gap (though the crossing (0/−1) lies only 0.47 eV inside the conduction band).", "Counting from the valence-band top, the study from r²SCAN's energies, in the same gap, has (+1/0) at 1.83 eV; (0/−1) at 1.97 eV.", "At a charge of +1, with two unpaired electrons and 92% of the atoms' spin on one Co, it has 4 Al at 2.54 to 2.58 Å and 6 As at 2.78 to 2.85 Å. At a charge of 0, with three unpaired electrons and 67% of the atoms' spin on one Co, it has 4 Al at 2.52 to 2.54 Å and 6 As at 2.84 Å.", "At a charge of −1 it can rearrange, but the best such structure that was found misses being stable by 0.47 eV where it comes nearest: it has 3 As at 2.41 to 2.46 Å and 3 Al at 2.43 to 2.46 Å.", "In HSE06 some of the charge is in a band at a charge of +3, so that state is left out.", "The defect's own relaxation in HSE06 gained 0.02 eV at +2, 0.01 eV at +1, 0.01 eV at 0 and 0.12 eV at −1.", "Where Co has a partly filled d or f shell, its levels are less sure, since its starting structures and spins come from semilocal functionals, and a hybrid too can misplace such a shell.", "Only the nearest neighbours are listed, so longer bonds may be left out."], "on DD-RSH-CAM": ["Our DFT code then relaxed the perfect cell and nine of the defect's structures in DD-RSH-CAM, on the same lattice. The perfect cell's atoms hardly moved. The valence-band top is the perfect cell's highest level, moved by DD-RSH-CAM's step from its k-point to the true top, and the gap of 2.2 eV is DD-RSH-CAM's by our DFT code. DD-RSH-CAM's share of exact exchange falls from 100% at short range to 12% at long range, which is the inverse of the crystal's electronic permittivity, and is half way between at 0.4 Å.", "At each structure's end our DFT code searched for a lower electronic state, with the net spin free. The atoms were held in that search, so it can miss a state that is lower only once they have moved. For the states that count it found none more than 0.03 eV lower.", "At a charge of −1 the defect was also relaxed from the structure and spin that it has in HSE06, which gave no clearly lower state that it holds tightly.", "With r²SCAN, VASP also relaxed the states that are stable or nearly so in a larger supercell, of 128 atoms whose images lie 16.1 Å apart, and corrected them likewise. That changed their energies by −0.02 eV at +1, +0.03 eV at 0 and −0.01 eV at −1. DD-RSH-CAM wasn't run in that cell, and its energies at those charges are given the same changes. Any other charge takes the change of the nearest one that was repeated.", "Its levels in DD-RSH-CAM aren't settled, since at a charge of 0 a carrier has a wide orbital, which in so small a cell gains up to 0.2 eV too much by exchange with itself.", "Counting from the valence-band top, the study from r²SCAN's energies, in HSE06's gap of 2.1 eV, has (+1/0) at 1.83 eV; (0/−1) at 1.97 eV. That puts (+1/0) 0.26 eV and (0/−1) 0.12 eV below HSE06's conduction-band bottom.", "These further numbers aren't settled. By DD-RSH-CAM's own states, at +3, +2, +1, 0 and −1, (+2/+1) lies 0.55 eV above the valence-band top, and (+1/0) lies 0.09 eV below the conduction-band bottom. The energy of so spread an electron depends on the cell. At its one k-point, the perfect crystal's lowest empty level lies 0.56 eV above the conduction-band bottom, and the electron gains up to 0.21 eV by exchange with itself."]}, "run_times": ["HSE06 single point, with a search for lower states, in our DFT code (54 atoms): 189 s on 8 vCPUs (AMD EPYC).", "HSE06 relaxation, with a search for lower states, in our DFT code, 9 runs (54 to 55 atoms): 86 to 4,778 s each on 8 vCPUs (AMD EPYC, Intel Xeon).", "HSE06 band edges of the host in our DFT code (2 atoms): 9 s on 16 vCPUs (Intel Xeon).", "DD-RSH-CAM single point, with a search for lower states, in our DFT code (54 atoms): 197 s on 8 vCPUs (AMD EPYC).", "DD-RSH-CAM relaxation, with a search for lower states, in our DFT code, 11 runs (54 to 55 atoms): 96 to 9,432 s each on 8 vCPUs (AMD EPYC, Intel Xeon).", "DD-RSH-CAM band edges of the host in our DFT code (2 atoms): 14 s on 16 vCPUs (Intel Xeon).", "HSE06 single point of a reference in our DFT code (2 atoms): 239 s on 8 vCPUs (AMD EPYC).", "r²SCAN single point, with a search for lower states, in our DFT code, 4 runs (54 to 55 atoms): 43 to 212 s each on 8 vCPUs (AMD EPYC, Intel Xeon).", "r²SCAN single point of a reference in our DFT code (2 atoms): 28 s on 8 vCPUs (AMD EPYC).", "G₀W₀ of the host in our DFT code (2 atoms): 13 s on 16 vCPUs (Intel Xeon).", "G₀W₀ of a doped supercell in our DFT code (55 atoms): 88 s on 16 vCPUs (Intel Xeon)."]}